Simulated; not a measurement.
{"formula": "Ba2In2As2P", "space_group": "C2/m", "property": "Bader charges", "method": {"name": "r²SCAN+rVV10, with Bader's analysis of the density", "program": "our DFT code", "known_error": "In our tests on over 100 crystals, our DFT code's and VASP's mean charges of an element differed by 0.01 e in the median, and by about 0.3 e at most, in perchlorates, where our DFT code's match a calculation with all the electrons."}, "notes": ["A Bader charge is not an oxidation state: in a salt it's usually smaller, and in an alloy it also counts how the atoms share the space.", "Our own script averages the atoms' charges, and gives any maximum of the density on a bond between two like atoms of a non-metal or metalloid to those atoms.", "Electrons between the atoms, as in an electride, count as an atom's unless the density has a maximum there."], "values": {"mean_charges_e": {"Ba": 1.36, "In": 0.54, "As": -1.19, "P": -1.41}, "mean_basin_volumes_Å3": {"Ba": 28.1, "In": 26.2, "As": 36.6, "P": 32.6}}, "structure": {"cell": {"a": 15.055, "b": 4.392, "c": 6.699, "beta": 104.55}, "sites": [["Ba", "4i", 0.3492, 0, 0.8021], ["In", "4i", 0.0744, 0, 0.6931], ["As", "4i", 0.324, 0, 0.2901], ["P", "2a", 0, 0, 0]], "relaxed_in": "r²SCAN+rVV10", "starting_structure": "a calculated one from the Alexandria database"}, "ground_state": {"method": "r²SCAN+rVV10", "program": "our DFT code", "energy_above_hull_meV_per_atom": 70, "magnetic_order": "none"}, "run_times": {"this_property": ["Our DFT code, r²SCAN+rVV10 single point with Bader charges (7 atoms, 432 k-points): 13 s on 16 vCPUs (AMD EPYC)."]}}